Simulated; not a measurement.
{"material": "ZrW₂ on AlAs(001)", "family": "metallic compounds on III–V and II–VI semiconductors", "design": {"semiconductor": "AlAs", "face": "(001)", "contact": "ZrW2"}, "name": "ZrW₂ on AlAs(001)", "semiconductor": "AlAs", "semiconductor_face": "(001)", "contact": "ZrW2", "contact_structure": "relaxed from COD 1540828", "contact_space_group": "Fd-3m", "spin": "none, so any magnetic order is left out", "terminating_element": null, "segregated_element": null, "method": "Periodic cells of alternating semiconductor and contact, each with two interfaces and its own orientation of the contact, which takes the strain. The learned potential PET-MAD chose each cell's endings and arrangement. Our DFT code then relaxed all but the semiconductor's middle in r²SCAN (PAW, 480 eV). A barrier joins r²SCAN's Fermi level to the bulk's HSE06 band edges through the electrostatic potential in that middle, with spin–orbit coupling in the valence edge. It and the interface energy are means of the cell's two interfaces. The interface energy is against the bulk semiconductor and the strained contact, whose strain energy is the learned potential's, at the chemical potentials given, and against the pure element for any added atoms. A relaxation has settled once its forces are under 0.12 eV/Å and the next step promises under 0.03 eV, or once they are under 0.35 eV/Å and two steps have gained under 0.03 eV.", "check_against_measurements": {"summary": "This method failed its comparison with measurements on such contacts. Against 47 published barriers of cleanly laid contacts on III–V crystals, nearly all pure metals and two on an antimony-covered face, it was 0.30 eV off (root mean square), and 0.19 eV too low on average. The difference between two contacts on one crystal was 0.22 eV off, which is worse than the 0.17 eV of predicting none, though the difference between two semiconductors under one metal did beat that. These compounds, the ordered alloys and interface energies are unchecked. So these values are this method's, and aren't known to be a real contact's.", "properties": {}}, "notes": ["arsenic's chemical potential is against its layers as r²SCAN relaxed them, which lie much further apart than in grey arsenic", "every interface is clean and at 0 K; the search lets the outer 3 to 4 Å of each crystal mix, which for a reactive metal can take up most or all of the contact, as that may be only 11 Å thick", "the search is short and can miss the lowest arrangement, and the barriers have no image lowering or band bending", "the k-mesh is shifted to leave out the zone's centre, so states at a band's very edge aren't sampled; a negative barrier means that the Fermi level lies in the band, and its size is rough", "VASP supplied the band edges' small steps from the k-mesh to the true extrema, and the spin–orbit shift"], "caution": "Some of these results are doubtful; see the notes after them.", "electron_barrier_eV": 0.74, "hole_barrier_eV": 1.25, "hse06_band_gap_eV": 1.99, "interface_energy_J_per_m2": 0.51, "values_are": "means over the cells", "cells_without_a_result": 0, "barrier_standard_error_eV": 0.17, "barrier_standard_error_is": "from the difference between a cell's two interfaces", "chemical_potentials_against_the_elements_eV": {"Al": -0.63, "As": -0.63, "Zr": -0.21, "W": -0.1}, "cells": [{"contact_face": "(100)", "contact_strains_percent": [5.2, 5.2], "area_angstrom2": 64.4, "formula": "Al31As35W32Zr21", "electron_barrier_eV": 0.65, "hole_barrier_eV": 1.34, "interface_energy_J_per_m2": 0.34, "rough_electron_barriers_at_the_semiconductors_upper_and_lower_faces_from_the_field_in_its_middle_eV": [0.82, 0.48], "k_mesh": [4, 4, 1], "largest_force_eV_per_angstrom": 0.054, "relaxation_settled": true, "thickest_mixed_layer_angstrom": 1.4, "contact_atoms": 53, "contact_atoms_over_3.6_angstrom_from_the_semiconductors": 34, "structure_from_the_learned_potential": {"lattice_angstrom": [[8.028, 0.0, 0.0], [0.0, 8.028, 0.0], [-3.026, 2.657, 39.046]], "species": ["W", "W", "W", "W", "Zr", "Zr", "W", "W", "W", "W", "Zr", "Zr", "As", "As", "As", "As", "Zr", "Zr", "Al", "Al", "Al", "Al", "As", "As", "As", "As", "Al", "Al", "Al", "Al", "As", "As", "As", "As", "Al", "Al", "Al", "Al", "As", "As", "As", "As", "Al", "Al", "Al", "Al", "As", "As", "As", "As", "Al", "Al", "Al", "Al", "As", "As", "As", "As", "Al", "Al", "Al", "Al", "As", "As", "As", "As", "Al", "Al", "Al", "Al", "As", "As", "As", "As", "Al", "Zr", "As", "Al", "Al", "As", "As", "Zr", "Zr", "W", "W", "W", "W", "Zr", "Zr", "W", "W", "W", "W", "Zr", "Zr", "W", "W", "W", "W", "Zr", "Zr", "W", "W", "W", "W", "Zr", "Zr", "W", "W", "W", "W", "Zr", "Zr", "W", "W", "W", "W", "Zr", "Zr"], "cartesian_positions_angstrom": [[2.395, 1.84, -15.572], [6.41, 5.856, -15.572], [4.415, 3.861, -15.565], [0.4, 7.874, -15.564], [3.478, 6.922, -14.734], [7.491, 2.909, -14.733], [0.406, 5.834, -13.786], [4.418, 1.822, -13.785], [6.425, 7.878, -13.741], [2.415, 3.862, -13.74], [5.369, 4.838, -12.964], [1.35, 0.818, -12.963], [2.543, 6.125, -12.269], [6.555, 2.114, -12.268], [7.281, 6.604, -11.585], [3.259, 2.58, -11.583], [0.608, 3.961, -11.538], [4.622, 7.97, -11.536], [5.594, 5.861, -9.82], [1.574, 1.85, -9.816], [2.875, 5.963, -9.815], [6.887, 1.948, -9.814], [5.975, 8.015, -8.591], [1.962, 4.003, -8.59], [6.056, 3.883, -8.514], [2.042, 7.898, -8.514], [4.011, 3.979, -7.136], [8.024, 7.993, -7.137], [8.032, 4.065, -7.07], [4.018, 0.05, -7.07], [4.024, 6.012, -5.725], [4.006, 2.028, -5.667], [8.02, 6.042, -5.666], [8.038, 1.998, -5.725], [6.021, 2.007, -4.257], [6.021, 6.021, -4.257], [2.007, 2.007, -4.257], [2.007, 6.021, -4.257], [6.021, 4.014, -2.838], [6.021, 0.0, -2.838], [2.007, 4.014, -2.838], [2.007, 0.0, -2.838], [0.0, 0.0, -1.419], [0.0, 4.014, -1.419], [4.014, 0.0, -1.419], [4.014, 4.014, -1.419], [0.0, 2.007, 0.0], [0.0, 6.021, 0.0], [4.014, 2.007, 0.0], [4.014, 6.021, 0.0], [2.007, 6.021, 1.419], [2.007, 2.007, 1.419], [6.021, 6.021, 1.419], [6.021, 2.007, 1.419], [2.007, 0.0, 2.838], [2.007, 4.014, 2.838], [6.021, 0.0, 2.838], [6.021, 4.014, 2.838], [4.014, 4.014, 4.257], [4.014, 0.0, 4.257], [8.028, 4.014, 4.257], [8.028, 0.0, 4.257], [4.038, 6.008, 5.787], [3.992, 2.016, 5.653], [7.998, 6.035, 5.673], [8.059, 1.991, 5.644], [6.015, 1.984, 6.989], [2.025, 1.889, 7.099], [1.934, 6.141, 7.112], [6.103, 5.996, 7.241], [1.777, 4.008, 8.381], [6.142, 0.108, 8.46], [6.31, 3.82, 8.614], [1.995, 0.018, 8.693], [4.0, 3.886, 9.294], [0.067, 1.637, 9.674], [4.13, 5.961, 10.52], [5.44, 0.544, 10.754], [1.228, 4.493, 10.797], [7.622, 6.443, 11.026], [3.518, 2.258, 11.065], [2.291, 7.612, 11.565], [6.374, 3.634, 11.653], [1.332, 2.496, 12.495], [7.451, 0.574, 12.495], [3.352, 4.502, 12.544], [5.485, 6.569, 12.575], [4.472, 1.452, 13.501], [0.457, 5.49, 13.518], [3.403, 6.528, 14.315], [5.399, 4.531, 14.325], [7.398, 2.543, 14.339], [1.427, 0.499, 14.349], [2.418, 3.487, 15.234], [6.455, 7.524, 15.253], [3.413, 0.501, 16.16], [7.418, 4.521, 16.168], [1.408, 6.528, 16.167], [5.414, 2.516, 16.167], [4.414, 5.518, 17.069], [0.402, 1.507, 17.072], [5.418, 0.503, 17.994], [1.407, 4.516, 17.992], [7.427, 6.524, 17.996], [3.413, 2.513, 17.994], [6.418, 3.514, 18.904], [2.404, 7.528, 18.904], [7.423, 0.508, 19.814], [3.409, 4.522, 19.814], [5.416, 6.53, 19.812], [1.403, 2.515, 19.811], [0.396, 5.52, 20.737], [4.41, 1.507, 20.737], [1.404, 0.505, 21.643], [5.417, 4.519, 21.643], [3.408, 6.525, 21.642], [7.422, 2.512, 21.642], [2.416, 3.528, 22.555], [6.43, 7.542, 22.554]]}, "structure_relaxed_in_r2scan": {"lattice_angstrom": [[8.028, 0.0, 0.0], [0.0, 8.028, 0.0], [-2.989, 2.692, 38.998]], "species": ["W", "W", "W", "W", "Zr", "Zr", "W", "W", "W", "W", "Zr", "Zr", "As", "As", "As", "As", "Zr", "Zr", "Al", "Al", "Al", "Al", "As", "As", "As", "As", "Al", "Al", "Al", "Al", "As", "As", "As", "As", "Al", "Al", "Al", "Al", "As", "As", "As", "As", "Al", "Al", "Al", "Al", "As", "As", "As", "As", "Al", "Al", "Al", "Al", "As", "As", "As", "As", "Al", "Al", "Al", "Al", "As", "As", "As", "As", "Al", "Al", "Al", "Al", "As", "As", "As", "As", "Al", "Zr", "As", "Al", "Al", "As", "As", "Zr", "Zr", "W", "W", "W", "W", "Zr", "Zr", "W", "W", "W", "W", "Zr", "Zr", "W", "W", "W", "W", "Zr", "Zr", "W", "W", "W", "W", "Zr", "Zr", "W", "W", "W", "W", "Zr", "Zr", "W", "W", "W", "W", "Zr", "Zr"], "cartesian_positions_angstrom": [[2.377, 1.82, -15.594], [6.393, 5.835, -15.594], [4.404, 3.831, -15.582], [0.389, 7.845, -15.583], [3.475, 6.895, -14.776], [7.488, 2.884, -14.776], [0.389, 5.814, -13.829], [4.405, 1.801, -13.832], [6.42, 7.839, -13.757], [2.407, 3.825, -13.758], [5.389, 4.815, -12.971], [1.375, 0.802, -12.971], [2.522, 6.11, -12.301], [6.539, 2.095, -12.301], [7.291, 6.576, -11.602], [3.278, 2.562, -11.604], [0.591, 3.873, -11.594], [4.606, 7.886, -11.594], [5.606, 5.863, -9.823], [1.593, 1.851, -9.824], [2.855, 6.007, -9.838], [6.869, 1.992, -9.837], [6.0, 8.028, -8.598], [1.988, 4.015, -8.597], [6.051, 3.901, -8.488], [2.037, 7.915, -8.488], [4.004, 3.977, -7.129], [8.018, 7.991, -7.129], [8.048, 4.075, -7.087], [4.034, 0.061, -7.087], [4.024, 6.019, -5.716], [4.008, 2.027, -5.654], [8.022, 6.041, -5.654], [8.038, 2.005, -5.716], [6.021, 2.007, -4.257], [6.021, 6.021, -4.257], [2.007, 2.007, -4.257], [2.007, 6.021, -4.257], [6.021, 4.014, -2.838], [6.021, 0.0, -2.838], [2.007, 4.014, -2.838], [2.007, 0.0, -2.838], [0.0, 0.0, -1.419], [0.0, 4.014, -1.419], [4.014, 0.0, -1.419], [4.014, 4.014, -1.419], [0.0, 2.007, 0.0], [0.0, 6.021, 0.0], [4.014, 2.007, 0.0], [4.014, 6.021, 0.0], [2.007, 6.021, 1.419], [2.007, 2.007, 1.419], [6.021, 6.021, 1.419], [6.021, 2.007, 1.419], [2.007, 0.0, 2.838], [2.007, 4.014, 2.838], [6.021, 0.0, 2.838], [6.021, 4.014, 2.838], [4.014, 4.014, 4.257], [4.014, 0.0, 4.257], [8.028, 4.014, 4.257], [8.028, 0.0, 4.257], [4.05, 6.012, 5.775], [3.99, 2.013, 5.646], [7.995, 6.031, 5.679], [8.042, 1.997, 5.635], [6.008, 2.009, 7.02], [2.013, 1.873, 7.087], [1.948, 6.099, 7.119], [6.099, 6.004, 7.272], [1.79, 3.97, 8.388], [6.122, 0.132, 8.478], [6.324, 3.838, 8.657], [1.978, -0.011, 8.685], [4.013, 3.879, 9.358], [0.131, 1.623, 9.691], [4.034, 6.016, 10.464], [5.412, 0.536, 10.77], [1.245, 4.509, 10.817], [7.613, 6.398, 11.042], [3.507, 2.25, 11.094], [2.265, 7.628, 11.619], [6.464, 3.506, 11.737], [1.33, 2.497, 12.519], [7.449, 0.552, 12.493], [3.39, 4.535, 12.532], [5.456, 6.537, 12.555], [4.469, 1.463, 13.548], [0.447, 5.509, 13.563], [3.389, 6.549, 14.344], [5.398, 4.534, 14.335], [7.41, 2.534, 14.369], [1.409, 0.506, 14.345], [2.433, 3.512, 15.232], [6.432, 7.513, 15.246], [3.401, 0.508, 16.173], [7.402, 4.523, 16.18], [1.4, 6.538, 16.177], [5.413, 2.526, 16.175], [4.412, 5.527, 17.062], [0.395, 1.515, 17.053], [5.408, 0.515, 17.98], [1.395, 4.526, 17.976], [7.423, 6.529, 17.986], [3.405, 2.517, 17.98], [6.417, 3.522, 18.88], [2.405, 7.532, 18.877], [7.43, 0.525, 19.768], [3.413, 4.535, 19.771], [5.408, 6.533, 19.772], [1.393, 2.516, 19.772], [0.401, 5.529, 20.695], [4.414, 1.516, 20.694], [1.41, 0.51, 21.594], [5.421, 4.525, 21.595], [3.412, 6.535, 21.588], [7.426, 2.521, 21.59], [2.434, 3.536, 22.491], [6.447, 7.548, 22.49]]}}, {"contact_face": "(111)", "contact_strains_percent": [5.2, 1.2], "area_angstrom2": 80.6, "formula": "Al40As45W39Zr27", "electron_barrier_eV": 0.7, "hole_barrier_eV": 1.29, "interface_energy_J_per_m2": 0.57, "rough_electron_barriers_at_the_semiconductors_upper_and_lower_faces_from_the_field_in_its_middle_eV": [0.94, 0.47], "k_mesh": [6, 2, 1], "largest_force_eV_per_angstrom": 0.085, "relaxation_settled": true, "thickest_mixed_layer_angstrom": 1.6, "contact_atoms": 66, "contact_atoms_over_3.6_angstrom_from_the_semiconductors": 45, "structure_from_the_learned_potential": {"lattice_angstrom": [[4.014, 4.014, 0.0], [-12.041, 8.028, 0.0], [-0.188, -1.398, 39.538]], "species": ["W", "W", "W", "W", "W", "W", "W", "W", "W", "Zr", "Zr", "Zr", "W", "W", "W", "Zr", "Zr", "Zr", "As", "As", "As", "As", "As", "As", "Al", "Zr", "Al", "Al", "Al", "Al", "As", "As", "As", "As", "As", "Al", "Al", "Al", "Al", "Al", "As", "As", "As", "As", "As", "Al", "Al", "Al", "Al", "Al", "As", "As", "As", "As", "As", "Al", "Al", "Al", "Al", "Al", "As", "As", "As", "As", "As", "Al", "Al", "Al", "Al", "Al", "As", "As", "As", "As", "As", "Al", "Al", "Al", "Al", "Al", "As", "As", "As", "As", "As", "Al", "Al", "Al", "Al", "Al", "As", "As", "As", "As", "As", "Al", "Al", "Zr", "Al", "Zr", "Al", "As", "Al", "As", "As", "As", "Zr", "Zr", "Zr", "W", "W", "W", "Zr", "Zr", "Zr", "W", "W", "W", "W", "W", "W", "W", "W", "W", "Zr", "Zr", "Zr", "W", "W", "W", "Zr", "Zr", "Zr", "W", "W", "W", "W", "W", "W", "W", "W", "W", "Zr", "Zr", "Zr", "W", "W", "W", "Zr", "Zr", "Zr"], "cartesian_positions_angstrom": [[-1.342, 1.57, -15.647], [-8.652, 10.966, -15.626], [-2.052, 4.192, -15.601], [-5.272, 7.649, -15.567], [-10.666, 8.966, -15.596], [-7.28, 5.648, -15.562], [-0.044, 6.199, -15.584], [-2.681, 6.9, -15.559], [-7.945, 8.342, -15.564], [0.67, 3.571, -14.122], [-5.834, 10.424, -14.061], [-4.716, 4.764, -13.928], [-2.575, 2.555, -13.454], [-3.706, 8.179, -13.412], [-9.19, 9.498, -13.403], [-0.35, 0.515, -13.111], [-6.668, 7.302, -13.039], [-1.71, 5.625, -13.025], [-7.199, 9.829, -11.899], [-0.713, 3.248, -11.78], [-4.101, 6.323, -11.653], [-4.18, 3.04, -11.424], [-10.502, 8.576, -11.363], [-8.022, 5.69, -11.299], [1.734, 3.055, -11.293], [-8.242, 8.153, -10.244], [-2.228, 2.306, -10.084], [-2.064, 6.105, -10.052], [-5.913, 5.956, -9.989], [-5.986, 9.961, -9.689], [1.957, 4.114, -8.924], [-2.012, 8.029, -8.527], [-2.054, 4.163, -8.533], [-6.048, 7.871, -8.4], [-9.982, 7.988, -8.273], [0.031, 4.041, -7.252], [3.884, 4.06, -7.242], [-4.013, 4.011, -7.082], [-3.963, 8.009, -7.055], [-8.02, 7.985, -6.883], [-0.009, 2.033, -5.774], [-8.017, 5.948, -5.609], [-8.045, 10.112, -5.7], [0.018, 5.99, -5.719], [-4.021, 6.007, -5.67], [-6.021, 10.034, -4.257], [-2.007, 6.021, -4.257], [-6.021, 6.021, -4.257], [-10.034, 10.034, -4.257], [-2.007, 2.007, -4.257], [-10.034, 8.028, -2.838], [-2.007, 8.028, -2.838], [-6.021, 8.028, -2.838], [2.007, 4.014, -2.838], [-2.007, 4.014, -2.838], [-4.014, 8.028, -1.419], [0.0, 4.014, -1.419], [-4.014, 4.014, -1.419], [-8.028, 8.028, -1.419], [4.014, 4.014, -1.419], [-8.028, 6.021, 0.0], [0.0, 6.021, 0.0], [-4.014, 6.021, 0.0], [-8.028, 10.034, 0.0], [0.0, 2.007, 0.0], [-2.007, 6.021, 1.419], [2.007, 2.007, 1.419], [-2.007, 2.007, 1.419], [-6.021, 6.021, 1.419], [-6.021, 10.034, 1.419], [-2.007, 8.028, 2.838], [2.007, 4.014, 2.838], [-2.007, 4.014, 2.838], [-6.021, 8.028, 2.838], [-10.034, 8.028, 2.838], [0.0, 4.014, 4.257], [-8.028, 8.028, 4.257], [4.014, 4.014, 4.257], [-4.014, 4.014, 4.257], [-4.014, 8.028, 4.257], [0.016, 6.016, 5.726], [-8.036, 10.044, 5.673], [0.002, 2.026, 5.685], [-4.041, 5.998, 5.706], [-7.994, 6.017, 5.649], [-5.986, 9.967, 7.013], [2.004, 2.161, 7.104], [-2.033, 5.988, 7.12], [-6.051, 6.007, 7.145], [-1.96, 1.988, 7.164], [-10.071, 8.059, 8.229], [-2.199, 7.981, 8.548], [-1.946, 3.967, 8.594], [-5.803, 8.033, 8.58], [1.93, 4.065, 8.704], [-8.021, 8.045, 9.48], [-4.144, 4.064, 9.818], [-0.029, 4.908, 10.522], [-3.873, 7.813, 10.532], [-10.787, 7.395, 10.675], [2.681, 4.27, 11.111], [-8.451, 6.232, 11.202], [-2.015, 2.941, 11.236], [-8.809, 9.631, 11.318], [-5.491, 5.861, 11.404], [-2.372, 5.666, 11.411], [0.587, 2.146, 12.594], [-6.21, 8.719, 12.681], [-4.655, 3.541, 12.698], [-9.254, 7.842, 13.148], [1.443, 5.261, 13.152], [-3.834, 6.668, 13.186], [-7.076, 5.644, 13.671], [-8.338, 11.087, 13.707], [-1.594, 4.413, 13.765], [-10.388, 9.053, 15.257], [-0.995, 1.71, 15.254], [1.007, 3.708, 15.259], [-7.74, 8.355, 15.263], [-5.049, 7.712, 15.292], [-5.735, 10.353, 15.279], [0.356, 6.408, 15.303], [-2.312, 7.088, 15.308], [-4.329, 5.08, 15.303], [-8.387, 11.076, 16.912], [-7.052, 5.715, 16.926], [-1.679, 4.396, 16.939], [-6.165, 8.837, 17.442], [-4.807, 3.506, 17.459], [0.541, 2.161, 17.428], [-9.284, 7.952, 17.977], [-3.925, 6.621, 17.996], [1.429, 5.285, 17.986], [-4.596, 9.309, 19.623], [-3.272, 3.954, 19.627], [2.086, 2.618, 19.594], [-6.607, 7.301, 19.62], [-1.266, 5.96, 19.628], [0.079, 0.612, 19.599], [-7.271, 9.975, 19.606], [-5.942, 4.626, 19.635], [-0.593, 3.287, 19.61], [-9.279, 7.986, 21.24], [-3.944, 6.644, 21.271], [1.39, 5.294, 21.236], [-7.056, 5.769, 21.807], [-1.745, 4.396, 21.793], [-8.392, 11.108, 21.759], [-6.149, 8.901, 22.308], [-4.859, 3.508, 22.335], [0.504, 2.173, 22.268]]}, "structure_relaxed_in_r2scan": {"lattice_angstrom": [[4.014, 4.014, 0.0], [-12.041, 8.028, 0.0], [-0.147, -1.412, 39.487]], "species": ["W", "W", "W", "W", "W", "W", "W", "W", "W", "Zr", "Zr", "Zr", "W", "W", "W", "Zr", "Zr", "Zr", "As", "As", "As", "As", "As", "As", "Al", "Zr", "Al", "Al", "Al", "Al", "As", "As", "As", "As", "As", "Al", "Al", "Al", "Al", "Al", "As", "As", "As", "As", "As", "Al", "Al", "Al", "Al", "Al", "As", "As", "As", "As", "As", "Al", "Al", "Al", "Al", "Al", "As", "As", "As", "As", "As", "Al", "Al", "Al", "Al", "Al", "As", "As", "As", "As", "As", "Al", "Al", "Al", "Al", "Al", "As", "As", "As", "As", "As", "Al", "Al", "Al", "Al", "Al", "As", "As", "As", "As", "As", "Al", "Al", "Zr", "Al", "Zr", "Al", "As", "Al", "As", "As", "As", "Zr", "Zr", "Zr", "W", "W", "W", "Zr", "Zr", "Zr", "W", "W", "W", "W", "W", "W", "W", "W", "W", "Zr", "Zr", "Zr", "W", "W", "W", "Zr", "Zr", "Zr", "W", "W", "W", "W", "W", "W", "W", "W", "W", "Zr", "Zr", "Zr", "W", "W", "W", "Zr", "Zr", "Zr"], "cartesian_positions_angstrom": [[-1.367, 1.6, -15.656], [-8.683, 10.979, -15.626], [-2.047, 4.219, -15.624], [-5.286, 7.668, -15.56], [-10.698, 8.981, -15.612], [-7.303, 5.666, -15.568], [-0.046, 6.24, -15.564], [-2.69, 6.932, -15.576], [-7.989, 8.349, -15.575], [0.637, 3.582, -14.132], [-5.88, 10.432, -14.104], [-4.718, 4.815, -13.98], [-2.581, 2.561, -13.43], [-3.703, 8.182, -13.403], [-9.194, 9.497, -13.394], [-0.37, 0.516, -13.154], [-6.712, 7.299, -13.061], [-1.686, 5.654, -13.069], [-7.161, 9.772, -11.891], [-0.715, 3.251, -11.749], [-4.09, 6.304, -11.645], [-4.146, 2.988, -11.414], [-10.507, 8.516, -11.414], [-8.012, 5.691, -11.287], [1.737, 3.108, -11.334], [-8.235, 8.137, -10.263], [-2.187, 2.308, -10.052], [-2.066, 6.1, -10.063], [-5.903, 5.993, -9.981], [-5.957, 9.941, -9.692], [1.968, 4.091, -8.919], [-2.001, 8.032, -8.533], [-2.053, 4.18, -8.5], [-6.058, 7.891, -8.356], [-9.982, 7.977, -8.266], [0.042, 4.044, -7.247], [3.885, 4.04, -7.237], [-4.017, 4.014, -7.075], [-3.955, 8.01, -7.063], [-8.049, 7.986, -6.858], [-0.009, 2.029, -5.766], [-8.015, 5.939, -5.599], [-8.045, 10.113, -5.682], [0.018, 5.993, -5.703], [-4.02, 6.013, -5.661], [-6.021, 10.034, -4.257], [-2.007, 6.021, -4.257], [-6.021, 6.021, -4.257], [-10.034, 10.034, -4.257], [-2.007, 2.007, -4.257], [-10.034, 8.028, -2.838], [-2.007, 8.028, -2.838], [-6.021, 8.028, -2.838], [2.007, 4.014, -2.838], [-2.007, 4.014, -2.838], [-4.014, 8.028, -1.419], [0.0, 4.014, -1.419], [-4.014, 4.014, -1.419], [-8.028, 8.028, -1.419], [4.014, 4.014, -1.419], [-8.028, 6.021, 0.0], [0.0, 6.021, 0.0], [-4.014, 6.021, 0.0], [-8.028, 10.034, 0.0], [0.0, 2.007, 0.0], [-2.007, 6.021, 1.419], [2.007, 2.007, 1.419], [-2.007, 2.007, 1.419], [-6.021, 6.021, 1.419], [-6.021, 10.034, 1.419], [-2.007, 8.028, 2.838], [2.007, 4.014, 2.838], [-2.007, 4.014, 2.838], [-6.021, 8.028, 2.838], [-10.034, 8.028, 2.838], [0.0, 4.014, 4.257], [-8.028, 8.028, 4.257], [4.014, 4.014, 4.257], [-4.014, 4.014, 4.257], [-4.014, 8.028, 4.257], [0.011, 6.016, 5.707], [-8.069, 10.044, 5.671], [-0.011, 2.015, 5.688], [-4.022, 5.993, 5.686], [-8.011, 6.016, 5.621], [-6.007, 10.004, 6.986], [1.978, 2.129, 7.144], [-2.017, 5.967, 7.127], [-6.055, 5.968, 7.081], [-1.989, 1.968, 7.178], [-10.09, 8.025, 8.288], [-2.193, 7.987, 8.518], [-1.981, 3.956, 8.609], [-5.893, 8.012, 8.455], [1.847, 4.049, 8.705], [-8.019, 7.992, 9.551], [-4.17, 4.1, 9.862], [-0.038, 4.968, 10.549], [-4.086, 7.752, 10.222], [-10.733, 7.435, 10.804], [2.698, 4.305, 11.091], [-8.399, 6.123, 11.241], [-1.996, 2.993, 11.231], [-8.655, 9.652, 11.343], [-5.522, 5.955, 11.454], [-2.44, 5.747, 11.36], [0.598, 2.17, 12.68], [-6.155, 8.804, 12.797], [-4.692, 3.536, 12.723], [-9.164, 7.885, 13.186], [1.47, 5.313, 13.149], [-3.825, 6.703, 13.233], [-7.03, 5.707, 13.789], [-8.3, 11.118, 13.772], [-1.568, 4.435, 13.754], [-10.359, 9.074, 15.288], [-0.985, 1.719, 15.259], [1.033, 3.726, 15.288], [-7.699, 8.392, 15.307], [-4.997, 7.737, 15.367], [-5.702, 10.394, 15.339], [0.37, 6.418, 15.325], [-2.304, 7.097, 15.325], [-4.306, 5.085, 15.334], [-8.37, 11.092, 16.91], [-7.026, 5.733, 16.949], [-1.661, 4.401, 16.914], [-6.142, 8.858, 17.478], [-4.786, 3.517, 17.467], [0.553, 2.174, 17.432], [-9.266, 7.968, 17.983], [-3.904, 6.626, 18.016], [1.445, 5.29, 17.97], [-4.572, 9.32, 19.623], [-3.248, 3.96, 19.611], [2.101, 2.628, 19.581], [-6.582, 7.31, 19.616], [-1.239, 5.969, 19.614], [0.097, 0.625, 19.58], [-7.256, 9.99, 19.596], [-5.917, 4.632, 19.625], [-0.579, 3.3, 19.583], [-9.256, 7.999, 21.207], [-3.916, 6.649, 21.249], [1.42, 5.309, 21.193], [-7.026, 5.774, 21.772], [-1.715, 4.406, 21.754], [-8.381, 11.114, 21.717], [-6.131, 8.917, 22.291], [-4.831, 3.521, 22.317], [0.521, 2.183, 22.243]]}}, {"contact_face": "(311)", "contact_strains_percent": [5.2, -4.8], "area_angstrom2": 48.3, "formula": "Al23As27W23Zr15", "electron_barrier_eV": 0.87, "hole_barrier_eV": 1.12, "interface_energy_J_per_m2": 0.61, "rough_electron_barriers_at_the_semiconductors_upper_and_lower_faces_from_the_field_in_its_middle_eV": [0.46, 1.28], "k_mesh": [6, 4, 1], "largest_force_eV_per_angstrom": 0.087, "relaxation_settled": true, "thickest_mixed_layer_angstrom": 2.7, "contact_atoms": 38, "contact_atoms_over_3.6_angstrom_from_the_semiconductors": 21, "structure_from_the_learned_potential": {"lattice_angstrom": [[4.014, 4.014, 0.0], [-8.028, 4.014, 0.0], [-0.89, 1.397, 37.465]], "species": ["Zr", "W", "W", "W", "Zr", "W", "Zr", "W", "Zr", "W", "W", "As", "As", "As", "Al", "Zr", "Al", "As", "As", "As", "Al", "Al", "Al", "As", "As", "As", "Al", "Al", "Al", "As", "As", "As", "Al", "Al", "Al", "As", "As", "As", "Al", "Al", "Al", "As", "As", "As", "Al", "Al", "Al", "As", "As", "As", "Al", "Al", "Al", "As", "As", "As", "Zr", "Al", "Zr", "Al", "Al", "As", "As", "As", "Zr", "W", "W", "W", "Zr", "W", "Zr", "W", "W", "W", "Zr", "W", "Zr", "W", "W", "W", "Zr", "W", "Zr", "W", "W", "W", "Zr", "W"], "cartesian_positions_angstrom": [[2.135, 2.436, -15.348], [-2.95, 5.533, -15.095], [-4.936, 3.529, -15.078], [-0.981, 1.51, -15.014], [-0.027, 4.612, -14.761], [-7.339, 3.92, -14.021], [-2.512, 3.14, -13.1], [-1.603, 6.41, -12.828], [-4.76, 5.43, -12.634], [2.223, 4.192, -12.692], [0.301, 2.129, -12.459], [-0.229, 4.522, -11.87], [-7.586, 3.696, -11.449], [-4.034, 3.463, -10.879], [-1.656, 2.054, -10.27], [-2.145, 5.846, -10.103], [1.501, 2.077, -10.018], [1.998, 4.086, -8.67], [-6.09, 4.085, -8.511], [-1.918, 3.798, -8.422], [-4.037, 3.997, -7.123], [0.085, 4.035, -7.086], [3.957, 4.022, -7.121], [-4.015, 6.019, -5.697], [0.009, 2.009, -5.675], [-4.02, 2.014, -5.666], [-2.007, 2.007, -4.257], [-2.007, 6.021, -4.257], [2.007, 2.007, -4.257], [-2.007, 4.014, -2.838], [-6.021, 4.014, -2.838], [2.007, 4.014, -2.838], [0.0, 0.0, -1.419], [0.0, 4.014, -1.419], [-4.014, 4.014, -1.419], [0.0, 2.007, 0.0], [-4.014, 2.007, 0.0], [-4.014, 6.021, 0.0], [-2.007, 6.021, 1.419], [2.007, 2.007, 1.419], [-2.007, 2.007, 1.419], [-6.021, 4.014, 2.838], [2.007, 4.014, 2.838], [-2.007, 4.014, 2.838], [0.0, 4.014, 4.257], [-4.014, 4.014, 4.257], [0.0, 0.0, 4.257], [-4.124, 2.018, 5.687], [-3.945, 6.016, 5.708], [0.045, 1.996, 5.686], [-2.062, 2.038, 6.934], [-5.936, 5.976, 7.09], [-2.021, 6.117, 7.285], [2.063, 4.024, 8.42], [-2.096, 3.914, 8.469], [-6.024, 4.171, 8.77], [-0.181, 2.071, 9.551], [-0.068, 4.947, 9.569], [-3.854, 3.573, 10.533], [1.89, 3.436, 10.872], [-7.106, 3.982, 11.115], [-1.957, 5.701, 11.274], [-1.598, 2.249, 11.814], [-4.778, 5.437, 12.373], [0.168, 4.926, 12.934], [0.924, 2.033, 13.042], [3.072, 3.965, 13.096], [-2.84, 4.103, 13.218], [-5.999, 3.166, 13.62], [-1.304, 2.381, 14.417], [-4.584, 5.682, 15.22], [0.333, 0.73, 15.468], [-1.671, 4.775, 15.5], [-3.673, 2.742, 15.517], [1.246, 3.831, 15.747], [-6.042, 3.129, 16.655], [-1.294, 2.363, 17.509], [-4.408, 7.488, 17.789], [-6.41, 5.49, 17.787], [-0.383, 5.476, 17.804], [-3.493, 4.578, 18.095], [1.255, 3.834, 18.945], [-6.029, 3.097, 19.816], [-1.111, 4.194, 20.12], [-3.128, 2.182, 20.11], [-5.124, 6.212, 20.096], [-0.222, 1.293, 20.376], [-3.46, 4.552, 21.266]]}, "structure_relaxed_in_r2scan": {"lattice_angstrom": [[4.014, 4.014, 0.0], [-8.028, 4.014, 0.0], [-0.801, 1.513, 37.481]], "species": ["Zr", "W", "W", "W", "Zr", "W", "Zr", "W", "Zr", "W", "W", "As", "As", "As", "Al", "Zr", "Al", "As", "As", "As", "Al", "Al", "Al", "As", "As", "As", "Al", "Al", "Al", "As", "As", "As", "Al", "Al", "Al", "As", "As", "As", "Al", "Al", "Al", "As", "As", "As", "Al", "Al", "Al", "As", "As", "As", "Al", "Al", "Al", "As", "As", "As", "Zr", "Al", "Zr", "Al", "Al", "As", "As", "As", "Zr", "W", "W", "W", "Zr", "W", "Zr", "W", "W", "W", "Zr", "W", "Zr", "W", "W", "W", "Zr", "W", "Zr", "W", "W", "W", "Zr", "W"], "cartesian_positions_angstrom": [[2.075, 2.322, -15.332], [-3.013, 5.402, -15.085], [-4.987, 3.408, -15.073], [-1.033, 1.372, -15.014], [-0.078, 4.478, -14.779], [-7.386, 3.797, -14.0], [-2.547, 2.97, -13.118], [-1.633, 6.285, -12.826], [-4.789, 5.263, -12.615], [2.192, 4.008, -12.707], [0.275, 2.032, -12.462], [-0.188, 4.47, -11.935], [-7.639, 3.572, -11.439], [-3.928, 3.381, -10.845], [-1.622, 2.04, -10.278], [-2.055, 5.986, -10.019], [1.464, 2.156, -10.036], [2.002, 4.129, -8.651], [-6.053, 4.191, -8.491], [-1.919, 3.859, -8.441], [-4.002, 4.045, -7.107], [0.078, 4.087, -7.091], [3.968, 4.056, -7.119], [-4.01, 6.058, -5.684], [0.006, 2.047, -5.676], [-4.018, 2.053, -5.658], [-2.007, 2.007, -4.257], [-2.007, 6.021, -4.257], [2.007, 2.007, -4.257], [-2.007, 4.014, -2.838], [-6.021, 4.014, -2.838], [2.007, 4.014, -2.838], [0.0, 0.0, -1.419], [0.0, 4.014, -1.419], [-4.014, 4.014, -1.419], [0.0, 2.007, 0.0], [-4.014, 2.007, 0.0], [-4.014, 6.021, 0.0], [-2.007, 6.021, 1.419], [2.007, 2.007, 1.419], [-2.007, 2.007, 1.419], [-6.021, 4.014, 2.838], [2.007, 4.014, 2.838], [-2.007, 4.014, 2.838], [0.0, 4.014, 4.257], [-4.014, 4.014, 4.257], [0.0, 0.0, 4.257], [-4.122, 2.02, 5.681], [-3.942, 6.014, 5.709], [0.043, 1.993, 5.664], [-2.056, 2.003, 6.926], [-5.95, 5.974, 7.08], [-2.01, 6.123, 7.306], [2.009, 4.001, 8.404], [-2.101, 3.898, 8.454], [-6.085, 4.184, 8.76], [-0.332, 2.029, 9.616], [-0.093, 4.962, 9.591], [-3.836, 3.615, 10.529], [1.792, 3.439, 10.857], [-7.018, 4.062, 11.12], [-1.946, 5.776, 11.281], [-1.682, 2.282, 11.842], [-4.758, 5.473, 12.36], [0.143, 4.909, 12.952], [0.946, 2.046, 13.078], [3.072, 4.006, 13.042], [-2.832, 4.14, 13.254], [-5.984, 3.189, 13.643], [-1.291, 2.39, 14.411], [-4.572, 5.714, 15.226], [0.328, 0.742, 15.486], [-1.66, 4.789, 15.521], [-3.66, 2.747, 15.534], [1.259, 3.831, 15.764], [-6.031, 3.135, 16.67], [-1.287, 2.364, 17.519], [-4.393, 7.487, 17.803], [-6.385, 5.49, 17.806], [-0.372, 5.476, 17.821], [-3.474, 4.573, 18.104], [1.27, 3.833, 18.961], [-6.016, 3.096, 19.832], [-1.09, 4.192, 20.127], [-3.105, 2.174, 20.12], [-5.105, 6.206, 20.107], [-0.19, 1.286, 20.401], [-3.442, 4.542, 21.271]]}}], "notes_on_the_results": {"notes": ["in cells 1, 2 and 3 the two interfaces together are rich in the semiconductor's anions, as the search could choose among a face's endings and add atoms; a real contact with fewer to draw on could have another barrier", "the chemical potentials given are in the middle of the range that the two crystals allow; the search could add or remove atoms at those, as if from a reservoir, and the interface energy includes what that gained; had the two crystals been their only source, with pure elements left over, the same cells would give about 1.0 J/m², or less if those elements reacted in turn", "in 2 of its 3 cells the two crystals have mixed, so the interface isn't abrupt: the barrier there is that of the mixed layer found, and not of the contact's own crystal and face, and the interface energy includes the heat of that reaction, as far as this thin cell and short search let it go"]}, "run_times": ["structure search with the learned potential PET-MAD, 3 runs (88 to 151 atoms): 584 to 767 s each on 16 vCPUs (AMD EPYC, Intel Xeon).", "r²SCAN relaxation in our DFT code, 3 runs (88 to 151 atoms): 137 to 235 s each on 16 vCPUs (AMD EPYC, Intel Xeon).", "r²SCAN single point in our DFT code (119 atoms): 414 s on 16 vCPUs (AMD EPYC).", "r²SCAN single point in our DFT code, 2 runs (88 to 151 atoms): 128 to 216 s each on 16 vCPUs (AMD EPYC)."]}